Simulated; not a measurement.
{"property": "how strain changes a point defect's energies", "host": "B2 NiAl", "formula": "NiAl", "defect": "Co on a site of Al", "symbol": "Co_Al", "method": "Plane-wave PAW DFT, in a supercell of 128 sites with 6×6×6 k-points, Methfessel–Paxton smearing of 0.2 eV and the defect's own symmetry, at 0 K and without vibrations, dispersion or spin–orbit coupling. It started on that site and was rattled and relaxed, and no other site was searched. PBEsol relaxed the atoms to 0.005 eV/Å without strain, and to 0.01 at each strain of the series. r²SCAN and RPBE each moved the atoms again, without strain. Each method has its own lattice and elastic constants, and its cutoff's middle is 390 eV in PBEsol, 570 eV in r²SCAN and 390 eV in RPBE. Each relaxed cell was searched for lower electronic states of that symmetry. A strained one starts from the unstrained structure and magnetic order, so another form may come lower under strain. Dipoles come from the stress less the perfect supercell's, averaged over the defect's own symmetry.", "known_error": "On about 4×4×4 k-points the main method (PBEsol, or RPBE in Fe, Co and Ni) missed 63 measured volumes of solutes and vacancies in elemental metals by just over 25% of their mean size on average, with every clear sign right, which narrowly fails a mark that was set beforehand. It was worst in iron and for both vacancies that were checked, whose contractions came out about twice the measured ones. No compound was checked. The series' departures from straight lines depend on the k-mesh, and are unsure.", "definitions": "Strain and stress are positive in tension. The conventional cell's a lies along x and its b in the plane of x and y, and tensors are listed as xx, yy, zz, yz, xz and xy. The elastic dipole is minus the formation energy's slope in the strain, with the atoms' chemical potentials fixed. The relaxation volume is that energy's slope in the pressure, where 1 Å³ is 6.24 meV/GPa. It's the crystal's change of volume at a fixed number of sites. An atom's listed neighbours are only its nearest, and may leave out bonds that are over about a tenth longer. Under biaxial strain the crystal is a film on the named plane with a free face, and under uniaxial stress a bar along the named direction with free sides, both by linear elasticity.", "notes": [], "host_crystal": {"space_group": "Pm-3m", "a_b_c_Å": {"PBEsol": [2.862, 2.862, 2.862], "r²SCAN": [2.864, 2.864, 2.864], "RPBE": [2.916, 2.916, 2.916]}, "volume_per_atom_Å3": {"PBEsol": 11.72, "r²SCAN": 11.74, "RPBE": 12.4}, "bulk_modulus_GPa": {"PBEsol": 173, "r²SCAN": 176, "RPBE": 149}, "elastic_constants_in_PBEsol_GPa": {"C11": 225, "C12": 147, "C44": 128}}, "structure_in_PBEsol": {"point_group_within_0.04_Å": "m-3m", "in_words": "One Co has 8 Ni at 2.49 Å, and lies on a site of Al, which in the perfect crystal has 8 neighbours at a mean 2.48 Å. The largest moments, in μB, are 1.21 on Co.", "nearest_atoms_Å": ["Co 0.00 0.00 0.00", "Ni -1.44 -1.44 -1.44", "Ni -1.44 -1.44 1.44", "Ni 1.44 -1.44 -1.44", "Ni 1.44 -1.44 1.44", "Ni -1.44 1.44 -1.44", "Ni 1.44 1.44 -1.44", "Ni -1.44 1.44 1.44", "Ni 1.44 1.44 1.44"]}, "change_in_the_cell's_moment_μB": {"PBEsol": 1.5, "r²SCAN": 2.5, "RPBE": 1.7}, "guest's_moment_μB": {"PBEsol": 1.2, "r²SCAN": 1.9, "RPBE": 1.4}, "Bader_charges_and_volumes_in_PBEsol": "Co -0.13 e and 11.9 Å³; the perfect host's Al +1.74 e and 6.2 Å³; the perfect host's Ni -1.74 e and 17.2 Å³", "elastic_dipole_eV": {"PBEsol": [-3.2, -3.2, -3.2, 0.0, 0.0, 0.0], "r²SCAN": [-1.3, -1.3, -1.3, 0.0, 0.0, 0.0], "RPBE": [-2.2, -2.2, -2.2, 0.0, 0.0, 0.0]}, "relaxation_volume_Å3": {"PBEsol": -2.9, "r²SCAN": -1.2, "RPBE": -2.3}, "slopes_of_the_formation_energy": {"meV_per_%_of_biaxial_strain": {"(0 0 1)": {"PBEsol": 22, "r²SCAN": 9, "RPBE": 15}}, "meV_per_%_of_strain_under_uniaxial_stress": {"[1 0 0]": {"PBEsol": 7, "r²SCAN": 3, "RPBE": 5}}}, "agreement_of_the_methods": "Each of the defect's volumes and slopes has 3 methods. Of the 2 that aren't close to zero, they agree on every sign, and their range is a median 60% of the largest size. With PBEsol on 8×8×8 k-points, the relaxation volume of the defect is -2.9 Å³ against -2.9, which differs by 0% of the host's volume per atom. Its dipole's components change by up to 0.0 eV and its principal values by 0.0, of at most 3.2.", "series_in_PBEsol": {"hydrostatic_pressure": {"volume_change_%": [-1.5, 0.0, 1.5], "pressure_GPa": [2.68, 0.0, -2.5], "defect": {"change_in_formation_energy_meV": [-49, 0, 47], "mean_distance_from_Co_to_its_8_nearest_Ni_Å": [2.476, 2.488, 2.5]}}, "biaxial_strain_on_(0 0 1)": {"strain_%": [-2.0, -1.0, 0.0, 1.0, 2.0], "stress_GPa": [-3.42, -1.75, 0.0, 1.86, 3.87], "volume_change_per_unit_strain": 0.69, "defect": {"change_in_formation_energy_meV": [-98, -34, 0, 10, -1], "mean_distance_from_Co_to_its_8_nearest_Ni_Å": [2.479, 2.483, 2.488, 2.494, 2.502]}}, "uniaxial_stress_along_[1 0 0]": {"strain_%": [-1.0, 0.0, 1.0], "stress_GPa": [-1.16, 0.0, 1.02], "volume_change_per_unit_strain": 0.21, "defect": {"change_in_formation_energy_meV": [-11, 0, 2], "mean_distance_from_Co_to_its_8_nearest_Ni_Å": [2.486, 2.488, 2.49]}}}, "run_times": ["PBEsol relaxation, in the DFT code (128 atoms): 67 s on 32 vCPUs (AMD EPYC).", "PBEsol relaxation and search for lower states of the perfect supercell, in the DFT code, 2 runs (128 atoms): 56 to 94 s each on 32 vCPUs (AMD EPYC).", "PBEsol relaxation and search for lower states, in the DFT code, 2 runs (128 atoms): 148 to 196 s each on 32 vCPUs (AMD EPYC).", "PBEsol relaxations and searches for lower states under strain of the perfect supercell, in the DFT code, 3 runs (128 atoms): 116 to 393 s each on 32 vCPUs (AMD EPYC).", "PBEsol relaxations and searches for lower states under strain, in the DFT code, 3 runs (128 atoms): 274 to 1,457 s each on 32 vCPUs (AMD EPYC).", "r²SCAN relaxation and search for lower states of the perfect supercell, in the DFT code (128 atoms): 123 s on 32 vCPUs (AMD EPYC).", "r²SCAN relaxation and search for lower states, in the DFT code (128 atoms): 369 s on 32 vCPUs (AMD EPYC).", "RPBE relaxation and search for lower states of the perfect supercell, in the DFT code (128 atoms): 76 s on 32 vCPUs (AMD EPYC).", "RPBE relaxation and search for lower states, in the DFT code (128 atoms): 134 s on 32 vCPUs (AMD EPYC)."]}